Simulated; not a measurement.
{"formula": "Y3O2(SeO3)2Cl", "space_group": "Pnma", "property": "spin–orbit splittings at the band edges", "method": {"name": "r²SCAN with spin–orbit coupling", "program": "dft", "known_error": "In our tests on 11 semiconductors with no atom heavier than tellurium, r²SCAN's split-off energies were typically 5% under the measured ones (in Carrier and Wei, arXiv:cond-mat/0403409), while its gaps are usually too narrow, and its spin splittings have had only one test against measurement (Sakano et al., arXiv:1205.3005)."}, "notes": ["The bands, and so the gap, were made self-consistent with spin–orbit coupling, with no atom moved.", "The crystal has an inversion, which with time reversal keeps every level twofold, so no band's spins are split.", "Coordinates of k are in the reciprocal axes of the conventional cell.", "The remaining notes are on the crystal's structure and ground state.", "The gap in r²SCAN is typically 20 to 30% too narrow, by our tests."], "structure": {"cell": {"a": 5.497, "b": 14.66, "c": 11.015}, "sites": [["Y", "4c", 0.0572, 0.25, 0.1466], ["Y", "8d", 0.0693, 0.068, 0.3572], ["Se", "8d", 0.0876, 0.6074, 0.1238], ["Cl", "4c", 0.0744, 0.25, 0.4773], ["O", "8d", 0.0763, 0.1358, 0.9983], ["O", "8d", 0.081, 0.0213, 0.8112], ["O", "8d", 0.1803, 0.0454, 0.5578], ["O", "8d", 0.1908, 0.6531, 0.744]], "relaxed_in": "r²SCAN", "starting_structure": "a calculated one from the Materials Project"}, "values": {"r²SCAN_gap_without_the_coupling_eV": 4.83, "r²SCAN_gap_with_the_coupling_eV": 4.83, "valence_top_at": "Γ", "conduction_bottom_at": "near k = (0.08, 0, 0.33)", "valence_spin_splitting_meV": 0, "valence_spin_splitting_coefficient_α_eV_Å": 0, "conduction_spin_splitting_meV": 0, "conduction_spin_splitting_coefficient_α_eV_Å": 0}, "ground_state": {"method": "r²SCAN", "program": "dft", "energy_above_hull_meV_per_atom": 0, "magnetic_order": "none"}, "notes_on_the_results": {"notes": ["Without the coupling, neither edge is a threefold level that lies clear of the other bands, so no split-off energy is given."]}, "run_times": {"this_property": ["r²SCAN+SOC single point with band energies (56 atoms, 12 k-points, with a search for the band edges over many further k-points): 69 s on 16 vCPUs (AMD EPYC)."]}}